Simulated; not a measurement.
{"formula": "EuZnSb2", "space_group": "P4/nmm", "property": "plasma frequency and Fermi velocity", "method": {"name": "r²SCAN+rVV10", "program": "The DFT code and BoltzTraP2 26.3.1", "known_error": "In our tests on 28 metals, its plasma frequencies missed the measured ones by 13% in the median and were mostly too high, most of all in the magnets Fe and FeSn, at 1.7 and 2.6 times the measured."}, "notes": ["The sums over the Fermi surface are at 300 K, without spin–orbit coupling. The plasma frequency is Drude's, unscreened. All electrons are taken to have one mean free path λ, which isn't calculated. Correlations that make electrons heavier are left out.", "These are the figures of the magnetic order that is given, and can change much with that order.", "The remaining notes are on the crystal's structure and ground state.", "r²SCAN can make the volume of a compound of divalent Eu 5% too small."], "caution": "Some of these results are doubtful; see the notes after them.", "values": {"plasma_frequency_eV": 2.22, "rms_fermi_velocity_1e5_m_per_s": 3.29, "resistivity_times_mean_free_path_1e-16_ohm_m2": 47.1, "lowest_plasma_frequency_eV": 0.56, "highest_plasma_frequency_eV": 2.69, "resistivity_times_mean_free_path_along_best_axis_1e-16_ohm_m2": 33.1, "resistivity_times_mean_free_path_along_worst_axis_1e-16_ohm_m2": 293}, "structure": {"origin_choice": 2, "cell": {"a": 4.365, "c": 10.754}, "sites": [["Eu", "2c", 0.25, 0.25, 0.2661], ["Zn", "2a", 0.75, 0.25, 0], ["Sb", "2b", 0.75, 0.25, 0.5], ["Sb", "2c", 0.25, 0.25, 0.8443]], "relaxed_in": "r²SCAN+rVV10", "starting_structure": "a calculated one from the Alexandria database"}, "ground_state": {"method": "r²SCAN+rVV10", "program": "dft", "energy_above_hull_meV_per_atom": 0, "magnetic_order": "antiferromagnetic"}, "notes_on_the_results": {"notes": ["The plasma frequency is 2.69 eV in the ab plane and 0.56 along c, with a root mean square of 2.22. On their own k-mesh, these sums have 0.45 states per eV and atom at the Fermi level.", "The resistivity times λ is 33.1 × 10⁻¹⁶ Ω m² in the ab plane and 293 along c, with a harmonic mean of 47.1.", "A check of the slopes at some points suggests that the interpolation makes the plasma frequency about 5% too low.", "r²SCAN+rVV10 puts europium's filled 4f states too high, so the real crystal may be a semiconductor, with no Fermi surface.", "The remaining notes are on the crystal's structure and ground state.", "r²SCAN puts europium's filled 4f states too high, which often closes a gap. In that functional the crystal's electrons nearly fill whole bands, so the real one may well be a semiconductor.", "Spin–orbit coupling takes the ground state's density of states at the Fermi level from 0.34 to 0.43 per eV per atom.", "r²SCAN+rVV10 can choose the wrong magnetic order in a metal."]}, "run_times": {"this_property": ["r²SCAN+rVV10 single point with band energies, 58 runs (16 atoms, 256 k-points, spin-polarised): from 29 s (bands at 40 k-points) to 7.8 min (bands at 320 k-points) on 16 vCPUs, summing to 2.3 h.", "BoltzTraP2, band interpolation and Boltzmann transport, 6 runs (16 atoms, 36 bands): from 20 s (40 irreducible k-points) to 78 s (2,420 irreducible k-points) on 4 vCPUs (AMD EPYC), summing to 3.6 min.", "BoltzTraP2, band interpolation and Boltzmann transport, 2 runs (16 atoms, 36 bands): 4.4 min (6,262 irreducible k-points) and 30 min (17,019 irreducible k-points) on 32 vCPUs (AMD EPYC).", "Together these used 55 vCPU-hours."]}}